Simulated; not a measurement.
{"formula": "FeSi64", "space_group": "P-43m", "property": "surface energy and band edges", "of": {"face": "(1 0 0)", "terminations": ["8 Si, with 8 Si at 1.36 Å, 8 Si at 2.72 Å, 8 Si at 4.08 Å, 8 Si at 5.44 Å, 8 Si at 6.80 Å and FeSi8 at 8.16 Å beneath it as cut", "8 Si, with FeSi8 at 1.37 Å beneath it as cut"]}, "method": {"name": "r²SCAN on a slab, with HSE06 for the band edges that are marked so", "program": "dft", "known_error": "Magnets with a gap are untested, and on ten faces of other crystals ionisation energies were on average 0.8 eV too low in r²SCAN and 0.4 eV off in HSE06, and up to 1.7 and 1.1 too low."}, "notes": ["The slab was started in the crystal's magnetic order, and no other was tried at the face.", "The band edges given are the crystal's own.", "Broken Si–Si bonds may be left dangling, and a face that rebonds can have a far lower energy and other band edges.", "The surface stress is rough: in our test on one face of a metal, it went from 0.8 to 1.9 N/m with the mesh and the thickness.", "The moments are sizes, for each element's outermost atoms, however deep those lie. Each is within a sphere whose radius is about 0.4 of its atom's shortest bond, so a change in that bond at the face changes the value by that alone.", "The cut breaks 13.5 Si–Si (2.35 to 2.37 Å) and 0.8 Fe–Si (2.73 Å) bonds per nm², for the two new faces together.", "The slab's two sides differ, so its energy and stress are their means, and any pair of numbers is in the order of the terminations.", "The slab's atoms weren't shaken in DFT, so any distortion that orders the orbitals at the face may have been missed. In our tests with a U on six faces whose ions have a choice of orbitals, shaking lowered two surface energies, by 12 and 23%.", "The slab is bare and stoichiometric. A learned potential (PET-OMat) chose its cut and starting positions, from which r²SCAN relaxed it, with its middle held. A reconstruction may have been missed.", "The remaining notes are on the crystal's structure and ground state.", "r²SCAN puts the magnetic metals Cr, Fe and Co too low in energy beside many of their compounds, so one that has been made can seem unstable, most of all where that element is among its competing phases.", "In an intermetallic compound, boride, carbide or silicide of a transition metal, the gap in r²SCAN can be too wide as well as too narrow.", "r²SCAN can choose the wrong magnetic order, or give one to a crystal that really has none."], "caution": "Some of these results are doubtful; see the notes after them.", "structure": {"cell": {"a": 10.889}, "sites": [["Fe", "1a", 0, 0, 0], ["Si", "4e", 0.1267, 0.1267, 0.1267], ["Si", "4e", 0.2511, 0.2511, 0.2511], ["Si", "4e", 0.6249, 0.6249, 0.6249], ["Si", "4e", 0.7498, 0.7498, 0.7498], ["Si", "6f", 0.2505, 0, 0], ["Si", "6g", 0.25, 0.5, 0.5], ["Si", "12h", 0.2496, 0.5, 0], ["Si", "12i", 0.1252, 0.1252, 0.6255], ["Si", "12i", 0.3752, 0.3752, 0.1245]], "relaxed_in": "r²SCAN", "starting_structure": "a calculated one from the Open Quantum Materials Database", "slab": {"atoms": 260, "thickness_A": 21.8, "surface_cell": {"a": 15.4, "b": 15.4, "gamma": 90.0}}}, "values": {"mean_surface_energy_J_per_m2": 1.47, "ionisation_energy_eV": [4.91, 4.87], "electron_affinity_eV": [4.41, 4.38], "ionisation_energy_hse06_eV": [5.13, 5.02], "electron_affinity_hse06_eV": [4.3, 4.2], "work_function_eV": [4.8, 4.76], "mean_tensile_surface_stress_averaged_over_directions_N_per_m": 0.8, "outer_atoms_move_out_from_slab_middle_A": [{"Si": {"least": -0.62, "greatest": 0.04}}, {"Si": {"least": -0.58, "greatest": 0.32}}], "moment_within_spheres_of_topmost_atoms_μB": [{"Fe": 2.05}, {"Fe": 1.33}], "their_moment_within_spheres_in_the_crystal_μB": [{"Fe": 1.97}, {"Fe": 1.97}]}, "ground_state": {"method": "r²SCAN", "program": "dft", "energy_above_hull_meV_per_atom": 37, "magnetic_order": "antiferromagnetic"}, "notes_on_the_results": {"notes": ["Those differ slightly, which adds to the error of any difference between the runs, and can by itself fail a check.", "Relaxing forms new Si–Si bonds of 2.28 Å in place of severed ones.", "It moves Si atoms by up to 1.2 Å, so the values are of a face that has rearranged, and may no longer end as it was cut.", "The slab has no gap. That may be because its faces have states of their own or charge passes between them, but also because its d or f electrons have filled other orbitals than in the crystal, so all its values are doubtful.", "HSE06 was run on a mesh that is coarse for a slab with no gap, so its band edges are less sure.", "Another cut of this face gives 1.47 J/m², as the mean of its two sides."]}, "run_times": {"this_property": ["The learned potential PET-OMat, first guess at the structure, which DFT may not use (130 atoms): 9 s on 4 vCPUs (AMD EPYC).", "The learned potential PET-OMat, screening and relaxations of candidate slabs, 4 runs: from 12 s (at most 96 atoms) to 3.8 min (at most 200 atoms, 2 faces) on 16 vCPUs (AMD EPYC), summing to 6.2 min.", "r²SCAN single point, 16 runs (spin-polarised): from 69 s (130 atoms, 16 k-points) to 12 min (130 atoms, 20 k-points, cell with vacuum) on 16 vCPUs (AMD EPYC), summing to 1.7 h.", "r²SCAN single point, 6 runs (260 atoms, spin-polarised, cell with vacuum): from 10 min (16 k-points) to 25 min (20 k-points) on 32 vCPUs, summing to 1.8 h.", "r²SCAN relaxation in a fixed cell, 8 runs (130 atoms, spin-polarised, cell with vacuum): from 3.6 min (4 k-points, 9 steps) to 9.7 min (4 k-points, 13 steps) on 16 vCPUs (AMD EPYC), summing to 49 min.", "r²SCAN relaxation in a fixed cell, 4 runs (260 atoms, spin-polarised, cell with vacuum): from 10 min (9 k-points, 9 steps) to 26 min (9 k-points, 13 steps) on 32 vCPUs (AMD EPYC), summing to 68 min.", "HSE06 single point with band energies (130 atoms, 2 k-points, bands at 3 k-points, spin-polarised): 3.8 min on 32 vCPUs (AMD EPYC).", "HSE06 single point (130 atoms, 2 k-points, spin-polarised): 53 min on 32 vCPUs (AMD EPYC).", "r²SCAN single point with band energies, 2 runs (130 atoms, bands at 1 k-point, spin-polarised): 29 s (4 k-points) and 45 s (8 k-points) on 16 vCPUs (AMD EPYC).", "r²SCAN single point with band energies (260 atoms, 16 k-points, bands at 12 k-points, spin-polarised, cell with vacuum): 34 min on 32 vCPUs (Intel Xeon).", "HSE06 single point, 3 runs (130 atoms, 4 k-points, spin-polarised, cell with vacuum): 10 to 26 min each on 32 vCPUs, summing to 49 min.", "HSE06 single point (130 atoms, 4 k-points, spin-polarised, cell with vacuum): 27 min on 16 vCPUs (AMD EPYC).", "Together these used 215 vCPU-hours.", "These runs were for 4 cuts of its faces together."]}}